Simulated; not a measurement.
{"step": "CCHCHCC* → CHCC* + CHC*", "face": "Mo(110)", "about": "Part of a network of reactions for the thermal atomic layer deposition of Mo on itself. The slab was cut from the crystal at rev-vdW-DF2's lattice (a = 3.149 Å), and is 6.7 Å thick, with its lowest 50% of atoms held. In rev-vdW-DF2's tests of this slab with Cl, CO and an adatom, a finer k-mesh than the energies' moved an energy of adsorption by up to 0.03 eV (1.5%), a wider cell (where the site was the same) by 0.02 eV (0.8%), and more held layers by 0.02 eV (0.9%), where the percentages are of those energies' mean size. ", "method": "Plane-wave PAW DFT in our DFT code. rev-vdW-DF2 made the structures and vibrations, from starts that learned potentials proposed, and r²SCAN+rVV10, optB88-vdW and RPBE are single points on those structures. optB88-vdW is close kin to rev-vdW-DF2, so their agreement shows little, and RPBE has no dispersion, so it binds large fragments too weakly. A star marks what is adsorbed. Each fragment is alone in its cell on a clean face, where a film that grows is crowded and rough. Energies are electronic, with no zero-point energy unless they say so. The slab is Mo64, with its lowest 32 atoms held, in a cell of 1.12 nm² by 22.5 Å, with a dipole correction. Its k-mesh is 2×2 shifted for structures and 3×3 for energies, which are extrapolated from a Gaussian smearing of 0.2 eV. Each energy had a search for lower electronic states. rev-vdW-DF2's also tested for a magnet, and the other methods have spin only where it found one. Wavenumbers are with the slab held still, so by the reduced mass the stretch of a bond to one of its atoms is too low, by up to about half where that atom is much the lighter. Reactants and products are each at their lowest found, and apart, from runs that aren't among those timed here. Atoms count as bonded within 1.22 times the sum of their covalent radii plus 0.1 Å, and hollows of different stacking aren't told apart.", "search": "The learned potential PET-MAD began 18 scans and 40 guesses with the bonds half made, and refined the lowest, which it also tried at 24 other places. Another learned potential climbed from 32 copies of the lowest tops. DFT tried 2 of the lowest paths, and a lower one may exist. Moves between sites and conformers are taken to be faster than the step. One calculator jumped between all these structures, which is the likely cause of any warning on its trajectory's energy.", "known_errors": ["Against 15 barriers of small molecules on Ru, Rh, Ir and NiAl, derived from measurements (three are those of functionals that match molecular beams, one of them RPBE), the mean absolute error was 0.41 eV (46% of the mean size) in rev-vdW-DF2, 0.50 (55%) in r²SCAN+rVV10, 0.35 (39%) in optB88-vdW and 0.16 (18%) in RPBE. On average rev-vdW-DF2 put the 7 from the gas 0.56 eV (77%) too low, the 5 splittings on the surface 0.29 eV (31%) too low and the 3 recombinations 0.28 eV (22%) too high. In rev-vdW-DF2, 29 differences between them of over 0.2 eV (0.87 on average) were 58% off, and 86% had the right sign. So rev-vdW-DF2 missed our pass mark (0.2 eV and 25%, with differences under 50% off and 85% right in sign). RPBE met it. Trends between faces are barely tested. No measured case had a halogen, a precursor or a large ligand, or was on Mo or a silicide.", "A random 162 steps were searched again on PET-MAD alone, about three times as hard and from another seed. In rev-vdW-DF2 its top was over 0.1 eV lower (about 14% of a typical barrier) in 24, and that much higher in 11. Only 10 of the lower ones were converged saddles that lead to the products, and those were at most 0.5 eV lower.", "As a test of the program alone, VASP made r²SCAN+rVV10 single points on the same structures for 1099 steps of smaller fragments without spin. Its barriers differed from our DFT code's by a mean 0.004 eV (0.6% of their mean size), and by at most 0.03."], "outcome": "The top is a saddle that was converged on DFT's forces, with a negative curvature along its mode. DFT relaxations from its two sides gave the structures before and after it. Those could stop at 0.05 eV/Å, so either may be a shelf and no true minimum.", "top_above_the_reactants_eV": {"rev-vdW-DF2": 1.07, "r²SCAN+rVV10": 1.03, "optB88-vdW": 1.16, "RPBE": 1.17, "range": "0.14 eV, 13% of their mean size (0.13 eV without RPBE)"}, "reaction_energy_eV": {"rev-vdW-DF2": -0.28, "r²SCAN+rVV10": -0.41, "optB88-vdW": -0.2, "RPBE": -0.21, "range": "0.21 eV, 76% of their mean size (0.21 eV without RPBE)", "signs": "agree"}, "rates": {"about": "By transition-state theory, at kT/h over the highest in free energy of the top and the two sides, with no tunnelling, diffusion or count of equivalent paths. Where two fragments meet, a constant is per site, and is to be multiplied by both coverages. The adsorbate's atoms vibrate harmonically on a rigid slab, with imaginary modes and those under 50 cm⁻¹ raised to that, which understates the entropy of what is loosely bound.", "°C": [200, 300, 400], "forward": {"rev-vdW-DF2_zero_point_change_to_the_top_eV": -0.12, "rev-vdW-DF2_prefactor_over_the_top_at_300_°C_per_s": "7.1e+12", "log10_rate_constant_per_s": {"rev-vdW-DF2": [2.7, 4.6, 5.9], "r²SCAN+rVV10": [3.1, 4.9, 6.1], "optB88-vdW": [1.7, 3.7, 5.1], "RPBE": [1.6, 3.6, 5.1], "range": [1.5, 1.3, 1.0], "range_without_RPBE": [1.4, 1.2, 1.0]}}, "backward": {"rev-vdW-DF2_zero_point_change_to_the_top_eV": 0.0, "rev-vdW-DF2_prefactor_over_the_top_at_300_°C_per_s": "6.3e+12", "log10_rate_constant_per_s": {"rev-vdW-DF2": [-1.6, 0.9, 2.7], "r²SCAN+rVV10": [-2.6, 0.1, 2.0], "optB88-vdW": [-1.7, 0.8, 2.6], "RPBE": [-2.0, 0.6, 2.4], "range": [1.0, 0.8, 0.7], "range_without_RPBE": [1.0, 0.8, 0.7]}}}, "in_rev-vdW-DF2": {"apart": {"CCHCHCC*": "C to 3 Mo (×3); C to 1 Mo (×2)", "CHC*": "C to 3 Mo (×2)", "CHCC*": "C to 3 Mo (×3)"}, "along_the_path": {"before": {"eV_against_the_top_on_the_structures_mesh": -0.11, "parting_C3–C5_Å": 1.59, "bonded": "C to 3 Mo (×5)"}, "top": {"eV_against_the_top_on_the_structures_mesh": 0.0, "parting_C3–C5_Å": 1.9, "bonded": "C to 3 Mo (×5)"}, "after": {"eV_against_the_top_on_the_structures_mesh": -0.31, "parting_C3–C5_Å": 2.55, "bonded": "C to 3 Mo (×5)"}}, "at_the_top": {"bonds_to_the_slab_Å": {"C1–Mo(s)": [2.08, 2.17, 2.19], "C2–Mo(s)": [2.18, 2.19, 2.42], "C3–Mo(s)": [2.29, 2.31, 2.53], "C5–Mo(s)": [2.31, 2.37, 2.42], "C7–Mo(s)": [2.07, 2.11, 2.13]}, "own_bonds_Å": {"C1–C2": 1.41, "C2–C3": 1.46, "C3–H4": 1.1, "C3–C5": 1.9, "C5–H6": 1.1, "C5–C7": 1.44}, "bader_charge_e": -2.72, "bader_charges_e": {"C1": -0.73, "C2": -0.52, "C3": -0.39, "H4": 0.09, "C5": -0.4, "H6": 0.08, "C7": -0.84}, "work_function_eV": {"clean": 4.84, "with_it": 4.62}, "d_band_centre_of_the_bonded_atoms_when_clean_eV": -0.21, "largest_move_of_a_slab_atom_Å": 0.24, "wavenumbers_cm-1": "210i 221 290 350 372 407 442 472 499 518 523 570 768 812 921 1021 1078 1132 1232 2976 2986", "structure_Å": "C1 0.00 0.00 1.39; C2 -0.02 -1.41 1.50; C3 1.08 -2.33 1.72; H4 1.63 -2.24 2.67; C5 0.75 -4.20 1.74; H6 0.38 -4.23 2.77; C7 1.87 -5.02 1.35; Mo(s) 1.49 -0.85 0.02; Mo(s) 0.34 1.66 0.18; Mo(s) -1.52 -0.77 0.04; Mo(s) -0.62 -3.30 0.11; Mo(s) 2.34 -3.39 0.09; Mo(s) 0.38 -5.85 0.08; Mo(s) 3.20 -6.03 0.13"}}, "run_times": ["a search for a fragment's poses with the learned potential PET-MAD (71 atoms): 274 s on 16 vCPUs (AMD EPYC).", "a search for a step's saddles with the learned potential PET-MAD (71 atoms): 363 s on 16 vCPUs (AMD EPYC).", "rev-vdW-DF2 search for a saddle and its ends in our DFT code, with the learned potential PET-MAD choosing the steps (71 atoms): 382 s on 16 vCPUs (AMD EPYC).", "rev-vdW-DF2 relaxation of a slab in our DFT code (64 atoms): 29 s on 16 vCPUs (AMD EPYC).", "rev-vdW-DF2 single point on a slab in our DFT code, with a search for lower electronic states, 3 runs (64 to 71 atoms): 19 to 294 s each on 16 vCPUs (AMD EPYC).", "r²SCAN+rVV10 single point on a slab in our DFT code, with a search for lower electronic states, 2 runs (64 to 71 atoms): 123 to 157 s each on 16 vCPUs (AMD EPYC).", "optB88-vdW single point on a slab in our DFT code, with a search for lower electronic states, 2 runs (64 to 71 atoms): 37 to 56 s each on 16 vCPUs (AMD EPYC).", "RPBE single point on a slab in our DFT code, with a search for lower electronic states, 2 runs (64 to 71 atoms): 32 to 52 s each on 16 vCPUs (AMD EPYC).", "searches for saddles and their ends with a learned potential, and not DFT (71 atoms): 14 s on one shared H100.", "rev-vdW-DF2 force constants of an adsorbate by finite differences in our DFT code, 2 runs (71 atoms): 265 to 335 s each on 16 vCPUs (AMD EPYC)."]}